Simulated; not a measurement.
{"material": "amorphous Al₂Ca₂O₅ on Si", "family": "amorphous insulators on silicon, germanium and other cubic channels", "design": {"channel": "Si", "host": "Al", "guest": "Ca", "share": 0.5, "nitrogen": 0}, "what": "one periodic stack of amorphous Al₂Ca₂O₅ and Si(001), with two interfaces", "formula": "Al28Ca28O86Si88", "method": "A stack is periodic, with two abrupt interfaces on Si(001), and has no native oxide, interlayer, hydrogen or fixed charge. The insulator has just enough extra anions to take the electrons of the faces' cut bonds. The insulator was melted and quenched between the faces by the learned potential PET-MAD, with every mass set to 25 u, under restraints that keep the channel whole, its back bonds free of anions, the anions apart and the film unpolarised. Then r²SCAN relaxed it for up to about eight steps at one k-point, with the channel's inner planes held, and lined up the two sides by the potentials at their atoms. The insulator's edges are medians over 6 cells of the glass alone, which PET-MAD quenched and r²SCAN relaxed. They are from PBE0 with 1/ε∞ of exact exchange, in one snapshot of PET-MAD's zero-point and 300 K vibrations. The channel's edges are HSE06's at r²SCAN's lattice, with the valence edge raised as spin–orbit coupling raises r²SCAN's. The code is our DFT code, but for the channel's lattice and spin–orbit shift and the glass's ε∞, which are VASP's.", "check_against_measurements": {"summary": "This method failed its check, against internal photoemission from one group on 12 channels and photoemission from seven groups on silicon. Between channels, a change in the insulator's conduction edge over the channel's valence edge was 0.68 eV off (root mean square), where 0.5 was allowed and predicting no change gives 0.70. A change of insulator was 0.69 eV off for electrons, against 0.64, and 0.87 for holes, against 0.92. Without silica, both were about twice as far off as predicting no change. Against internal photoemission, the conduction edges of insulators other than silica lay 0.5 eV too low on silicon, on average, and 0.5 eV too high on germanium. Barriers for holes were 0.7 eV too high on average, and Al₂O₃'s and HfO₂'s on silicon 0.9 to 2.3 eV too high. Nine of the alloy channels weren't compared, SiGe among them. The channel's gap, which the barrier for electrons subtracts, is unchecked, as are the density, the permittivity and the bonds.", "properties": {}}, "caveats": ["The potential feels no long-range field, and it sets where the ions near the interface end up, and so the interface's dipole. Melting eight pairs again in r²SCAN moved their mean barriers by up to 0.7 eV, and the standard errors leave that out.", "A stack has a gap if r²SCAN gives it over 0.3 eV at its one k-point. The others are averaged in, and the mean is unsound if they are the majority.", "By our own rule, a cell is partly crystallised if its cations' strongest Bragg peak is over half a perfect crystal's. Glassy ones have 0.15 to 0.4 of it, and some lie between.", "The hybrid's gaps of these glasses can miss those of real films by about 2 eV either way. Silica's is 9.9 eV against a measured 8.9 (Afanas'ev and Stesmans, 2000)."], "against_photoemission": "This very pair wasn't compared. In the check's Al₂O₃ on Si, the insulator's conduction edge over the channel's valence edge is 1.37 eV below the median of 4 series of measurements (whose values span 0.6 eV), and the barrier for holes is 1.87 eV above the median of 6 series of measurements (whose values span 1.0 eV). In the check's Al₂Hf₂O₇ on Si, the insulator's conduction edge over the channel's valence edge is 0.76 eV below one group's measured value, and the barrier for holes is 1.77 eV above one group's measured value. In the check's AlLaO₃ on Si, the insulator's conduction edge over the channel's valence edge is within 0.1 eV of one group's measured value, and the barrier for holes is 0.36 eV above what follows from that group's gap of the insulator. This design may miss by another amount.", "this_stack": {"electron_barrier_ev": 1.437, "hole_barrier_ev": 3.796, "r2scan_gap_at_one_k_point_ev": 1.052}, "mean_of_all_stacks": {"electron_barrier_ev": 1.663, "hole_barrier_ev": 3.57, "percent_with_a_gap": 100.0}, "partly_crystallised": false, "strongest_bragg_peak_of_the_cations": 0.189, "mean_atom_of_the_channel_faces": {"bonds_to_insulator_anions": 2.0, "bonds_to_insulator_cations": 0.062, "bonds_along_the_face": 0.0, "share_with_under_four_bonds": 0.0}, "largest_force_left_ev_angstrom": 0.094, "quench_ps": 13.8, "structure_from_learned_potential": {"lattice_angstrom": [[10.88, 0.0, 0.0], [0.0, 10.88, 0.0], [0.0, 0.0, 32.654]], "sites_fractional": [["Si", 0.0273, 0.029, 0.4156], ["Si", 0.2399, 0.2272, 0.4154], ["Si", 0.993, 0.4931, 0.4184], ["Si", 0.2788, 0.7918, 0.4209], ["Si", 0.4932, 0.9883, 0.4125], ["Si", 0.7953, 0.2772, 0.4242], ["Si", 0.5347, 0.5123, 0.4191], ["Si", 0.7351, 0.7258, 0.4167], ["Si", 0.1307, 0.378, 0.3772], ["Si", 0.3792, 0.1248, 0.3724], ["Si", 0.1294, 0.8784, 0.376], ["Si", 0.3795, 0.6261, 0.3808], ["Si", 0.6392, 0.3706, 0.3781], ["Si", 0.8816, 0.1334, 0.376], ["Si", 0.6305, 0.8703, 0.3741], ["Si", 0.8773, 0.6213, 0.3745], ["Si", 0.005, 0.2556, 0.3335], ["Si", 0.2515, 0.0005, 0.3322], ["Si", 0.002, 0.7509, 0.3344], ["Si", 0.2539, 0.5044, 0.3357], ["Si", 0.5063, 0.2539, 0.3342], ["Si", 0.7538, 0.0034, 0.3345], ["Si", 0.499, 0.7487, 0.3341], ["Si", 0.7514, 0.499, 0.3331], ["Si", 0.125, 0.125, 0.2915], ["Si", 0.375, 0.375, 0.2915], ["Si", 0.125, 0.625, 0.2915], ["Si", 0.375, 0.875, 0.2915], ["Si", 0.625, 0.125, 0.2915], ["Si", 0.875, 0.375, 0.2915], ["Si", 0.625, 0.625, 0.2915], ["Si", 0.875, 0.875, 0.2915], ["Si", 0.0, 0.0, 0.2499], ["Si", 0.25, 0.25, 0.2499], ["Si", 0.0, 0.5, 0.2499], ["Si", 0.25, 0.75, 0.2499], ["Si", 0.5, 0.0, 0.2499], ["Si", 0.75, 0.25, 0.2499], ["Si", 0.5, 0.5, 0.2499], ["Si", 0.75, 0.75, 0.2499], ["Si", 0.125, 0.375, 0.2082], ["Si", 0.375, 0.125, 0.2082], ["Si", 0.125, 0.875, 0.2082], ["Si", 0.375, 0.625, 0.2082], ["Si", 0.625, 0.375, 0.2082], ["Si", 0.875, 0.125, 0.2082], ["Si", 0.625, 0.875, 0.2082], ["Si", 0.875, 0.625, 0.2082], ["Si", 0.0, 0.25, 0.1666], ["Si", 0.25, 0.0, 0.1666], ["Si", 0.0, 0.75, 0.1666], ["Si", 0.25, 0.5, 0.1666], ["Si", 0.5, 0.25, 0.1666], ["Si", 0.75, 0.0, 0.1666], ["Si", 0.5, 0.75, 0.1666], ["Si", 0.75, 0.5, 0.1666], ["Si", 0.125, 0.125, 0.1249], ["Si", 0.375, 0.375, 0.1249], ["Si", 0.125, 0.625, 0.1249], ["Si", 0.375, 0.875, 0.1249], ["Si", 0.625, 0.125, 0.1249], ["Si", 0.875, 0.375, 0.1249], ["Si", 0.625, 0.625, 0.1249], ["Si", 0.875, 0.875, 0.1249], ["Si", 0.0012, 0.9979, 0.0824], ["Si", 0.2505, 0.2491, 0.0823], ["Si", 0.9971, 0.5014, 0.0832], ["Si", 0.2483, 0.7496, 0.0829], ["Si", 0.4981, 0.0014, 0.0839], ["Si", 0.7486, 0.2523, 0.0851], ["Si", 0.4974, 0.5015, 0.0817], ["Si", 0.749, 0.7498, 0.0818], ["Si", 0.1239, 0.3768, 0.0417], ["Si", 0.3707, 0.1187, 0.0407], ["Si", 0.1231, 0.8706, 0.0398], ["Si", 0.3698, 0.6259, 0.039], ["Si", 0.6217, 0.3683, 0.0422], ["Si", 0.8719, 0.1277, 0.0441], ["Si", 0.6215, 0.8786, 0.0416], ["Si", 0.871, 0.6208, 0.0392], ["Si", 0.9816, 0.2651, 0.003], ["Si", 0.2628, 0.9772, 0.9971], ["Si", 0.0142, 0.7295, 0.9977], ["Si", 0.2193, 0.5187, 0.9972], ["Si", 0.5137, 0.2262, 0.0002], ["Si", 0.7282, 0.0284, 0.0027], ["Si", 0.4774, 0.7758, 0.9992], ["Si", 0.7598, 0.4719, 0.9991], ["Ca", 0.9632, 0.2265, 0.7276], ["Al", 0.7137, 0.7424, 0.699], ["O", 0.3421, 0.2661, 0.7823], ["O", 0.6179, 0.1229, 0.9852], ["Al", 0.7544, 0.0098, 0.5668], ["O", 0.1175, 0.6242, 0.9855], ["Al", 0.8704, 0.9962, 0.8183], ["O", 0.1481, 0.9173, 0.5398], ["O", 0.5429, 0.7132, 0.9608], ["Ca", 0.4247, 0.3685, 0.5963], ["O", 0.02, 0.2302, 0.9553], ["Al", 0.2705, 0.8353, 0.5198], ["O", 0.0791, 0.3194, 0.6567], ["O", 0.8621, 0.8053, 0.6902], ["O", 0.9689, 0.9747, 0.4568], ["O", 0.2401, 0.4505, 0.5225], ["Al", 0.9603, 0.4108, 0.6267], ["O", 0.0352, 0.6114, 0.8476], ["O", 0.8163, 0.4384, 0.832], ["Al", 0.5252, 0.692, 0.773], ["O", 0.7874, 0.2511, 0.9037], ["Al", 0.7501, 0.7778, 0.8521], ["O", 0.2848, 0.1771, 0.6308], ["O", 0.3861, 0.9456, 0.5242], ["O", 0.4104, 0.2484, 0.5365], ["Al", 0.0285, 0.9467, 0.5727], ["Al", 0.2613, 0.8573, 0.777], ["Al", 0.1262, 0.1576, 0.6451], ["O", 0.76, 0.8821, 0.8921], ["Ca", 0.8423, 0.7096, 0.6184], ["O", 0.5021, 0.9832, 0.8571], ["O", 0.051, 0.5768, 0.4536], ["Ca", 0.6711, 0.0587, 0.907], ["Ca", 0.0321, 0.9205, 0.7353], ["O", 0.3734, 0.4135, 0.6713], ["Al", 0.4233, 0.5654, 0.8429], ["O", 0.0674, 0.076, 0.6876], ["Ca", 0.337, 0.5835, 0.4835], ["O", 0.7954, 0.7869, 0.4568], ["O", 0.613, 0.7649, 0.8248], ["O", 0.2645, 0.0184, 0.7693], ["Al", 0.9034, 0.3227, 0.9302], ["O", 0.5186, 0.2453, 0.8436], ["O", 0.7798, 0.1451, 0.6758], ["O", 0.3851, 0.7119, 0.8609], ["O", 0.4964, 0.5534, 0.5915], ["O", 0.0556, 0.0842, 0.6024], ["Ca", 0.8965, 0.9879, 0.6527], ["O", 0.5258, 0.8102, 0.5822], ["O", 0.6363, 0.385, 0.7192], ["Ca", 0.6472, 0.3877, 0.8731], ["Ca", 0.9774, 0.6124, 0.703], ["Al", 0.4319, 0.1494, 0.6528], ["O", 0.4557, 0.2884, 0.9602], ["Ca", 0.7495, 0.7317, 0.9416], ["Ca", 0.1795, 0.5132, 0.8896], ["O", 0.485, 0.4502, 0.4608], ["Ca", 0.5366, 0.2415, 0.4783], ["Ca", 0.1662, 0.68, 0.6084], ["Al", 0.0058, 0.7301, 0.8111], ["O", 0.3891, 0.8894, 0.4288], ["Al", 0.3803, 0.1259, 0.7584], ["O", 0.2211, 0.7977, 0.7277], ["Ca", 0.8842, 0.2448, 0.8365], ["O", 0.2916, 0.7046, 0.5527], ["O", 0.4951, 0.7189, 0.5115], ["O", 0.3163, 0.7133, 0.6567], ["O", 0.2304, 0.7715, 0.4697], ["Al", 0.2785, 0.66, 0.7057], ["O", 0.4671, 0.4718, 0.8838], ["O", 0.7021, 0.5108, 0.9558], ["O", 0.4202, 0.129, 0.7058], ["O", 0.4145, 0.815, 0.7873], ["O", 0.8028, 0.369, 0.6396], ["O", 0.1586, 0.2406, 0.5396], ["Ca", 0.9621, 0.965, 0.9201], ["O", 0.252, 0.2503, 0.8684], ["O", 0.7949, 0.989, 0.9613], ["O", 0.2933, 0.4711, 0.8283], ["O", 0.1233, 0.836, 0.8023], ["O", 0.5214, 0.5469, 0.7992], ["O", 0.5616, 0.0535, 0.4499], ["O", 0.9749, 0.4365, 0.9014], ["Al", 0.7219, 0.2237, 0.632], ["O", 0.3728, 0.8777, 0.986], ["Al", 0.2164, 0.4261, 0.6609], ["O", 0.6668, 0.7029, 0.7474], ["O", 0.1765, 0.5324, 0.7035], ["Al", 0.4735, 0.8326, 0.8407], ["O", 0.651, 0.9709, 0.5287], ["O", 0.6342, 0.6211, 0.4297], ["O", 0.4669, 0.999, 0.6359], ["O", 0.7548, 0.2178, 0.4678], ["O", 0.8965, 0.3851, 0.4352], ["O", 0.9554, 0.7816, 0.9564], ["O", 0.8712, 0.368, 0.9847], ["Al", 0.4524, 0.6762, 0.5624], ["Ca", 0.288, 0.0837, 0.5642], ["Ca", 0.0, 0.7721, 0.4691], ["O", 0.5876, 0.8068, 0.6712], ["O", 0.7682, 0.162, 0.5849], ["Ca", 0.4407, 0.4241, 0.7413], ["O", 0.0041, 0.8283, 0.6076], ["O", 0.7345, 0.9178, 0.6111], ["O", 0.8826, 0.4334, 0.7193], ["O", 0.1331, 0.1286, 0.4292], ["Ca", 0.767, 0.5283, 0.7732], ["O", 0.9757, 0.0572, 0.8552], ["Ca", 0.4814, 0.507, 0.9496], ["Al", 0.5684, 0.0978, 0.8252], ["O", 0.9846, 0.5677, 0.635], ["O", 0.5297, 0.0857, 0.774], ["O", 0.5593, 0.239, 0.6369], ["Ca", 0.945, 0.2024, 0.5426], ["Ca", 0.1464, 0.1306, 0.8196], ["Ca", 0.3934, 0.8918, 0.6912], ["O", 0.8747, 0.8287, 0.82], ["Al", 0.365, 0.3132, 0.8362], ["Al", 0.1439, 0.3951, 0.5624], ["Al", 0.527, 0.8715, 0.5287], ["Ca", 0.5001, 0.5954, 0.6582], ["Ca", 0.635, 0.1733, 0.7221], ["O", 0.2155, 0.4576, 0.6067], ["O", 0.4229, 0.6348, 0.7292], ["O", 0.7258, 0.5969, 0.672], ["Ca", 0.2578, 0.2301, 0.936], ["O", 0.3073, 0.2637, 0.4583], ["O", 0.9873, 0.3831, 0.5746], ["O", 0.2617, 0.4615, 0.9534], ["O", 0.972, 0.6342, 0.7698], ["O", 0.9173, 0.0505, 0.7697], ["Ca", 0.1118, 0.4694, 0.786], ["O", 0.7315, 0.0839, 0.8304], ["O", 0.0388, 0.2858, 0.7901], ["O", 0.7882, 0.6406, 0.8785], ["Al", 0.2817, 0.2989, 0.5091], ["Al", 0.58, 0.8904, 0.6246], ["Al", 0.9007, 0.5342, 0.8655], ["O", 0.8985, 0.9902, 0.5438], ["Ca", 0.7609, 0.9948, 0.4687], ["Al", 0.7539, 0.4408, 0.6872], ["O", 0.2018, 0.0381, 0.9576]]}, "structure_after_r2scan": {"lattice_angstrom": [[10.88, 0.0, 0.0], [0.0, 10.88, 0.0], [0.0, 0.0, 32.654]], "sites_fractional": [["Si", 0.0222, 0.0271, 0.4141], ["Si", 0.2342, 0.2246, 0.4142], ["Si", 0.993, 0.4904, 0.4175], ["Si", 0.2776, 0.7926, 0.419], ["Si", 0.4897, 0.9899, 0.4117], ["Si", 0.7914, 0.2774, 0.4241], ["Si", 0.526, 0.5151, 0.419], ["Si", 0.7312, 0.723, 0.4167], ["Si", 0.1292, 0.3766, 0.3763], ["Si", 0.3768, 0.126, 0.3718], ["Si", 0.1275, 0.8784, 0.3749], ["Si", 0.3765, 0.6281, 0.3799], ["Si", 0.635, 0.3727, 0.379], ["Si", 0.8778, 0.1347, 0.3756], ["Si", 0.6294, 0.8708, 0.3744], ["Si", 0.876, 0.621, 0.3748], ["Si", 0.0035, 0.2545, 0.333], ["Si", 0.2508, 0.0005, 0.3317], ["Si", 0.0005, 0.7495, 0.334], ["Si", 0.253, 0.5037, 0.3351], ["Si", 0.506, 0.2545, 0.334], ["Si", 0.7527, 0.0027, 0.3342], ["Si", 0.499, 0.7493, 0.3339], ["Si", 0.7502, 0.4979, 0.3333], ["Si", 0.125, 0.125, 0.2915], ["Si", 0.375, 0.375, 0.2915], ["Si", 0.125, 0.625, 0.2915], ["Si", 0.375, 0.875, 0.2915], ["Si", 0.625, 0.125, 0.2915], ["Si", 0.875, 0.375, 0.2915], ["Si", 0.625, 0.625, 0.2915], ["Si", 0.875, 0.875, 0.2915], ["Si", 0.0, 0.0, 0.2499], ["Si", 0.25, 0.25, 0.2499], ["Si", 0.0, 0.5, 0.2499], ["Si", 0.25, 0.75, 0.2499], ["Si", 0.5, 0.0, 0.2499], ["Si", 0.75, 0.25, 0.2499], ["Si", 0.5, 0.5, 0.2499], ["Si", 0.75, 0.75, 0.2499], ["Si", 0.125, 0.375, 0.2082], ["Si", 0.375, 0.125, 0.2082], ["Si", 0.125, 0.875, 0.2082], ["Si", 0.375, 0.625, 0.2082], ["Si", 0.625, 0.375, 0.2082], ["Si", 0.875, 0.125, 0.2082], ["Si", 0.625, 0.875, 0.2082], ["Si", 0.875, 0.625, 0.2082], ["Si", 0.0, 0.25, 0.1666], ["Si", 0.25, 0.0, 0.1666], ["Si", 0.0, 0.75, 0.1666], ["Si", 0.25, 0.5, 0.1666], ["Si", 0.5, 0.25, 0.1666], ["Si", 0.75, 0.0, 0.1666], ["Si", 0.5, 0.75, 0.1666], ["Si", 0.75, 0.5, 0.1666], ["Si", 0.125, 0.125, 0.1249], ["Si", 0.375, 0.375, 0.1249], ["Si", 0.125, 0.625, 0.1249], ["Si", 0.375, 0.875, 0.1249], ["Si", 0.625, 0.125, 0.1249], ["Si", 0.875, 0.375, 0.1249], ["Si", 0.625, 0.625, 0.1249], ["Si", 0.875, 0.875, 0.1249], ["Si", 0.0024, 0.9965, 0.0828], ["Si", 0.2512, 0.2484, 0.0821], ["Si", 0.9964, 0.5011, 0.0826], ["Si", 0.2489, 0.7482, 0.0828], ["Si", 0.499, 0.0012, 0.0834], ["Si", 0.7489, 0.2515, 0.0851], ["Si", 0.4973, 0.5007, 0.0816], ["Si", 0.7494, 0.7491, 0.0816], ["Si", 0.1229, 0.3745, 0.0412], ["Si", 0.3727, 0.12, 0.0398], ["Si", 0.1239, 0.8695, 0.04], ["Si", 0.3685, 0.6232, 0.0386], ["Si", 0.6225, 0.3682, 0.0419], ["Si", 0.8706, 0.1233, 0.0446], ["Si", 0.6217, 0.8766, 0.0411], ["Si", 0.8712, 0.6217, 0.038], ["Si", 0.9777, 0.2613, 0.0039], ["Si", 0.265, 0.9752, 0.9977], ["Si", 0.0175, 0.7296, 0.9967], ["Si", 0.2171, 0.5154, 0.9964], ["Si", 0.5196, 0.2249, 0.9992], ["Si", 0.7309, 0.0238, 0.0016], ["Si", 0.4765, 0.7739, 0.9991], ["Si", 0.7594, 0.4716, 0.9985], ["Ca", 0.9543, 0.2195, 0.7292], ["Al", 0.6971, 0.7226, 0.6941], ["O", 0.3276, 0.247, 0.7815], ["O", 0.6216, 0.1194, 0.9843], ["Al", 0.7404, 0.995, 0.565], ["O", 0.1182, 0.6223, 0.9837], ["Al", 0.873, 0.9912, 0.8231], ["O", 0.1356, 0.9048, 0.5372], ["O", 0.5433, 0.7095, 0.9612], ["Ca", 0.406, 0.3481, 0.5973], ["O", 0.0083, 0.2156, 0.956], ["Al", 0.2603, 0.8222, 0.5182], ["O", 0.0642, 0.3025, 0.6576], ["O", 0.8448, 0.7818, 0.6839], ["O", 0.9613, 0.9714, 0.4547], ["O", 0.2192, 0.4333, 0.5233], ["Al", 0.9449, 0.3929, 0.6274], ["O", 0.0339, 0.591, 0.8456], ["O", 0.8039, 0.4305, 0.8333], ["Al", 0.5216, 0.6811, 0.7706], ["O", 0.7774, 0.2456, 0.9045], ["Al", 0.741, 0.7675, 0.8523], ["O", 0.27, 0.1622, 0.6302], ["O", 0.3758, 0.9311, 0.5243], ["O", 0.395, 0.2348, 0.5363], ["Al", 0.0154, 0.9329, 0.5704], ["Al", 0.2593, 0.8409, 0.7778], ["Al", 0.1122, 0.1412, 0.6454], ["O", 0.7127, 0.8654, 0.8919], ["Ca", 0.8293, 0.6904, 0.6163], ["O", 0.493, 0.9805, 0.8514], ["O", 0.0603, 0.57, 0.4527], ["Ca", 0.6725, 0.0525, 0.907], ["Ca", 0.0407, 0.9189, 0.7391], ["O", 0.3565, 0.3987, 0.6716], ["Al", 0.4205, 0.5594, 0.8409], ["O", 0.055, 0.0618, 0.6884], ["Ca", 0.2955, 0.564, 0.4789], ["O", 0.7924, 0.7816, 0.4571], ["O", 0.6137, 0.7537, 0.8198], ["O", 0.2529, 0.0028, 0.7701], ["Al", 0.8949, 0.3136, 0.931], ["O", 0.5121, 0.2429, 0.8415], ["O", 0.7684, 0.1234, 0.6734], ["O", 0.383, 0.7096, 0.8542], ["O", 0.4725, 0.5329, 0.5889], ["O", 0.0436, 0.063, 0.6034], ["Ca", 0.8867, 0.9658, 0.6521], ["O", 0.5136, 0.7862, 0.5798], ["O", 0.6186, 0.3695, 0.7165], ["Ca", 0.6378, 0.3818, 0.8759], ["Ca", 0.9629, 0.6034, 0.7032], ["Al", 0.4149, 0.1244, 0.6514], ["O", 0.4649, 0.2857, 0.958], ["Ca", 0.7513, 0.7355, 0.942], ["Ca", 0.1792, 0.4771, 0.8868], ["O", 0.4704, 0.4508, 0.4595], ["Ca", 0.5265, 0.2444, 0.4782], ["Ca", 0.1507, 0.6617, 0.6066], ["Al", 0.9992, 0.7199, 0.8129], ["O", 0.3862, 0.8909, 0.4284], ["Al", 0.3712, 0.1073, 0.7579], ["O", 0.2138, 0.7827, 0.7283], ["Ca", 0.8796, 0.2421, 0.839], ["O", 0.2725, 0.689, 0.5502], ["O", 0.4749, 0.704, 0.5086], ["O", 0.2963, 0.6939, 0.6559], ["O", 0.224, 0.7674, 0.4668], ["Al", 0.2656, 0.6436, 0.7059], ["O", 0.4611, 0.4756, 0.8842], ["O", 0.7022, 0.506, 0.9545], ["O", 0.4029, 0.0972, 0.7042], ["O", 0.4177, 0.8104, 0.782], ["O", 0.7877, 0.3498, 0.6394], ["O", 0.142, 0.2218, 0.5392], ["Ca", 0.9953, 0.99, 0.9311], ["O", 0.2448, 0.2561, 0.8693], ["O", 0.7988, 0.9838, 0.9601], ["O", 0.2953, 0.4608, 0.8239], ["O", 0.1227, 0.8172, 0.8036], ["O", 0.5195, 0.5368, 0.7973], ["O", 0.5563, 0.0584, 0.4491], ["O", 0.9704, 0.4182, 0.8997], ["Al", 0.7089, 0.2041, 0.6305], ["O", 0.3728, 0.8758, 0.9845], ["Al", 0.1996, 0.4116, 0.6618], ["O", 0.6592, 0.6843, 0.7431], ["O", 0.1613, 0.5168, 0.7049], ["Al", 0.4776, 0.8282, 0.8365], ["O", 0.641, 0.9494, 0.5264], ["O", 0.6295, 0.6197, 0.43], ["O", 0.4457, 0.9773, 0.6315], ["O", 0.7528, 0.2173, 0.4682], ["O", 0.8943, 0.385, 0.4348], ["O", 0.9629, 0.7894, 0.9558], ["O", 0.8703, 0.3655, 0.9848], ["Al", 0.4336, 0.6555, 0.5588], ["Ca", 0.2758, 0.0664, 0.5636], ["Ca", 0.9969, 0.7705, 0.4668], ["O", 0.5696, 0.7904, 0.6684], ["O", 0.7486, 0.1493, 0.5818], ["Ca", 0.4301, 0.4129, 0.7423], ["O", 0.9889, 0.808, 0.6026], ["O", 0.7184, 0.9039, 0.6092], ["O", 0.8645, 0.4258, 0.7185], ["O", 0.1282, 0.126, 0.4282], ["Ca", 0.7557, 0.5194, 0.7742], ["O", 0.9732, 0.0558, 0.8609], ["Ca", 0.4799, 0.5091, 0.9501], ["Al", 0.5672, 0.0961, 0.8232], ["O", 0.9704, 0.5495, 0.6353], ["O", 0.5262, 0.0869, 0.7718], ["O", 0.5453, 0.2145, 0.6384], ["Ca", 0.9231, 0.1933, 0.5381], ["Ca", 0.136, 0.1275, 0.8188], ["Ca", 0.3814, 0.8705, 0.69], ["O", 0.8736, 0.8247, 0.8246], ["Al", 0.3577, 0.303, 0.8335], ["Al", 0.1271, 0.3742, 0.5633], ["Al", 0.5148, 0.8526, 0.5271], ["Ca", 0.4811, 0.5779, 0.6557], ["Ca", 0.6145, 0.1617, 0.7155], ["O", 0.1984, 0.4387, 0.6073], ["O", 0.4126, 0.6205, 0.7277], ["O", 0.7029, 0.5783, 0.6667], ["Ca", 0.2705, 0.2271, 0.9374], ["O", 0.2974, 0.2634, 0.4578], ["O", 0.9709, 0.3633, 0.5753], ["O", 0.2598, 0.4525, 0.9533], ["O", 0.9568, 0.6314, 0.7702], ["O", 0.9331, 0.0457, 0.776], ["Ca", 0.1037, 0.4694, 0.785], ["O", 0.7305, 0.0792, 0.8309], ["O", 0.0299, 0.2865, 0.7905], ["O", 0.7932, 0.6362, 0.8787], ["Al", 0.2653, 0.2836, 0.5092], ["Al", 0.5637, 0.8717, 0.6215], ["Al", 0.8971, 0.5226, 0.8655], ["O", 0.8859, 0.9821, 0.5422], ["Ca", 0.7527, 0.9895, 0.4676], ["Al", 0.7369, 0.4281, 0.6857], ["O", 0.2006, 0.0359, 0.9579]]}, "definitions": "The barrier for holes is the channel's valence edge less the insulator's, and that for electrons is the insulator's conduction edge less the channel's. By our own rule, the glass's valence edge passes over one filled level for every 20 anions, which in oxides usually puts it 0.2 to 0.7 eV under the highest, and with nitrogen can put it further. Its conduction edge passes over up to as many empty levels that are spread over fewer than ten atoms.", "run_times": ["r²SCAN and HSE06 on the channel's crystal in our DFT code (8 atoms): 26 s on 16 vCPUs (Intel Xeon).", "melt, quench and vibrations of the glass with PET-MAD, 6 runs (117 atoms): 2,950 to 3,845 s each on 4 vCPUs (AMD EPYC).", "r²SCAN relaxation of the glass in our DFT code, 6 runs (117 atoms): 93 to 807 s each on 16 vCPUs (AMD EPYC, Intel Xeon).", "levels of the glass in our DFT code, once with HSE06 and twice with dielectric-dependent PBE0, 6 runs (117 atoms): 237 to 385 s each on 16 vCPUs (AMD EPYC, Intel Xeon).", "melt and quench of the insulator on the channel with PET-MAD, 10 runs (230 atoms): 615 to 1,868 s each on 16 vCPUs (AMD EPYC, Intel Xeon).", "r²SCAN relaxation of the stack in our DFT code, 10 runs (230 atoms): 117 to 334 s each on 16 vCPUs (AMD EPYC, Intel Xeon)."]}